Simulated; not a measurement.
{"formula": "ScAlTeO6", "space_group": "P-31c", "property": "point defect", "of": {"defect": "Al on Te's site"}, "method": {"name": "HSE06 supercell at one k-point, with the atoms held where r²SCAN left them after a search in PBEsol, and corrected for its size", "program": "VASP 6.6.1, with our DFT code for the band gap and the permittivities, and pydefect 0.10.1 for the correction", "known_error": "This sort of defect wasn't checked systematically, but donors' levels deeper than 0.1 eV were 0.3 eV from measured ones on average, and anion vacancies' 0.5 eV; it binds localised holes less deeply than our study in r²SCAN, by up to 2 eV in the widest gaps."}, "notes": ["Charges from +1 to −3 were calculated, in a supercell of 72 atoms whose images lie 9.9 Å apart. There, at one mean-value k-point, away from Γ, VASP relaxed 17 defect structures with PBEsol, and then, with r²SCAN, the best at each charge that the defect held. A relaxation stops, often at its first step in the second functional, once it is predicted to gain under 4 meV more in the first or 8 meV in the second, and that gain is counted. One that runs out of steps may have up to 50 meV left. The size correction (after Kumagai and Oba) uses a static permittivity of 13.3 to 13.4 by axis.", "Each charge's spin was chosen at a k-point that splits degenerate levels, and in PBEsol unless another came close there, so a higher one may be the true one. Only the nearest neighbours are listed, so longer bonds may be left out.", "The remaining notes are on the crystal's structure and ground state.", "The gap in r²SCAN is typically 20 to 30% too narrow, by our tests."], "caution": "Some of these results are doubtful; see the notes after them.", "structure": {"cell": {"a": 4.957, "c": 9.149}, "sites": [["Sc", "2b", 0, 0, 0], ["Al", "2c", "1/3", "2/3", 0.25], ["Te", "2d", "2/3", "1/3", 0.25], ["O", "12i", 0.0026, 0.355, 0.1361]], "relaxed_in": "r²SCAN", "starting_structure": "a calculated one from the Alexandria database"}, "values": {"host_band_gap_eV": 5.29, "stable_charges": [0, -2, -3], "further_charges_may_be_stable": true, "transition_levels": [{"charges": "0/-2", "above_valence_band_eV": 1.72, "below_conduction_band_eV": 3.57}, {"charges": "-2/-3", "above_valence_band_eV": 2.14, "below_conduction_band_eV": 3.16}]}, "ground_state": {"method": "r²SCAN", "program": "our DFT code", "energy_above_hull_meV_per_atom": 24, "magnetic_order": "none"}, "notes_on_the_results": {"notes": ["VASP then ran HSE06 on five of the defect's structures and on the perfect cell, with the atoms held. Those are the states that were stable in r²SCAN or might become so, and the hybrid hasn't tested any other charge. The valence-band top is the perfect cell's highest level, moved by r²SCAN's step from its k-point to the true top, and the gap of 5.3 eV is HSE06's by our DFT code. These values leave out spin–orbit coupling, which hardly changes the ground state's gap.", "As the Fermi level rises through the gap, the defect's charge goes from 0 to −2, then −3. (0/−2) lies 1.72 eV above the valence-band top and 3.57 eV below the conduction-band bottom. It takes more than one electron at once (negative U), and there the charge −1 lies 0.21 eV higher. (−2/−3) lies 2.14 eV above the valence-band top and 3.16 eV below the conduction-band bottom. No positive state was found to be stable in the gap.", "Counting from the valence-band top, the study from r²SCAN's energies, in the same gap, has (0/−2) unsettled at 1.74 eV; (−2/−3) at 2.45 eV. That study's energy at a charge of −2 isn't plain r²SCAN's, whose self-interaction tends to spread a carrier. The trapped hole's energy is taken from its orbital, as calculated in the same structure without that carrier.", "At a charge of −3, it has 6 O at 1.91 Å, where Te had 6 O at 1.92 Å. At a charge of −2, with one unpaired electron and 71% of the atoms' spin on one O, it has 6 O at 1.86 to 1.96 Å, where Te had 6 O at 1.92 Å. At a charge of 0, with three unpaired electrons and 92% of the atoms' spin on six O, it has 6 O at 1.87 Å, where Te had 6 O at 1.92 Å.", "At a charge of −1, HSE06 leaves a force of 1.7 eV/Å, net of any in the perfect cell, on an atom of a localised state that misses being stable by 0.21 eV, so that state might gain up to some tenths of an eV by relaxing. With self-interaction taken out, the study in r²SCAN traps a hole 2.45 eV from the valence-band top, at a charge of −2. Methods can differ by half an eV or more on such a carrier, even on one structure.", "At a charge of +1, r²SCAN's own state would be stable. It is left out, since this method can't put a further hole's energy on the same footing as the trapped first one's, so the defect may well turn positive.", "HSE06 often makes so wide a gap too narrow, by a few tenths of an eV or, in the widest, by over 2 eV, so levels may lie further from one edge or both than is given, and one just inside the true gap may be missed."]}, "run_times": {"this_property": ["Our DFT code, r²SCAN single point (18 atoms, 75 k-points): 7 s on 4 vCPUs (AMD EPYC).", "Our DFT code, HSE06 single point with band energies (18 atoms, 32 k-points, bands at 3 k-points): 35 s on 16 vCPUs (AMD EPYC).", "Our DFT code, r²SCAN single point with band energies (18 atoms, 144 k-points, bands at 4 k-points): 12 s on 4 vCPUs (AMD EPYC).", "Our DFT code, r²SCAN DFPT Γ-point phonons, permittivity and Born charges with their ground state (18 atoms, 75 k-points, further k-points of its own for the field's response): 35 s on 16 vCPUs (AMD EPYC).", "pydefect, finite-size charge corrections, 29 runs: 1 to 3 s each on 4 vCPUs, summing to 62 s.", "Its runs, timed or not, include those on the perfect crystal, and the semilocal search for the defect's structures."]}}